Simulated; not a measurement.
{"formula": "Cd8Te7Se", "space_group": "F-43m", "property": "point defect", "of": {"defect": "interstitial Te"}, "method": {"name": "r²SCAN+rVV10 supercell at one k-point, searched from several starting structures in PBEsol, corrected for its size, and set against HSE06's band edges, with the energies of the states that are stable or nearly so from a larger supercell of 128 atoms", "program": "VASP 6.6.1, with our DFT code for the band edges and the permittivity, and pydefect 0.10.1 for the correction", "known_error": "This sort of defect wasn't checked systematically, but donors' levels deeper than 0.1 eV were 0.4 eV from measured ones on average, and anion vacancies' 0.6 eV; formation energies were 0.5 eV off for Schottky and Frenkel pairs, nearly all in halides, and a like calculation of neutral oxygen vacancies was 0.8 eV off; those tests had no larger supercell."}, "notes": ["Charges from +2 to −2 were calculated, in a supercell of 64 atoms whose images lie 12.9 Å apart. There, at one mean-value k-point, away from Γ, VASP relaxed 44 defect structures with PBEsol, and then, with r²SCAN+rVV10, the best at each charge that the defect held. A relaxation stops, often at its first step in the second functional, once it is predicted to gain under 4 meV more in the first or 8 meV in the second, and that gain is counted. One that runs out of steps may have up to 50 meV left. The size correction (after Kumagai and Oba) uses a static permittivity of 10.5.", "Each charge's spin was chosen in PBEsol, at a k-point that splits degenerate levels, so a higher one may be the true one. Only its likeliest places were calculated, so a lower one may have been missed. Only the nearest neighbours are listed, so longer bonds may be left out.", "The remaining notes are on the crystal's structure and ground state.", "Without spin–orbit coupling, a narrow gap in r²SCAN+rVV10 of a compound of Sb, Te, Hg or Tl can be too wide as well as too narrow.", "With spin–orbit coupling a gap in r²SCAN+rVV10 is usually too narrow, so it needn't be nearer the real one than the gap without."], "caution": "Some of these results are doubtful; see the notes after them.", "values": {"host_band_gap_eV": 1.4, "stable_charges": [1, 0], "transition_levels": [{"charges": "+1/0", "above_valence_band_eV": 0.28, "below_conduction_band_eV": 1.11}], "formation_energy_with_fermi_level_at_valence_band_top_eV": {"+2": 1.46, "+1": 1.24, "0": 1.53}, "formation_energy_with_fermi_level_in_mid_gap_eV": 1.53, "growth_for_these_energies": {"favours_the_defect": "most", "chemical_potentials_from_elements_at_0_K_eV": {"Te": 0.0}, "in_equilibrium_with": ["the phases into which the crystal would decompose, in its place", "elemental Te"]}, "opposite_growth": {"chemical_potentials_from_elements_at_0_K_eV": {"Te": -1.03}, "in_equilibrium_with": ["the phases into which the crystal would decompose, in its place", "elemental Cd", "solid CdSe from the Materials Project"], "adds_to_formation_energy_eV": 1.03}, "unpaired_electrons": {"+1": 1, "0": 0}, "capture_of_a_carrier": {"charge_before": 1, "captures": "electron", "zero_phonon_line_eV": 1.11, "relaxation_energy_eV": 0.22, "mean_phonon_energy_meV": 14, "huang_rhys_factor": null, "classical_barrier_to_nonradiative_capture_eV": 0.91, "emission_peak_if_radiative_eV": 0.89, "emission_width_at_300_K_eV": 0.25}}, "structure": {"cell": {"a": 12.931}, "sites": [["Cd", "16e", 0.1254, 0.1254, 0.1254], ["Cd", "16e", 0.6201, 0.6201, 0.6201], ["Te", "4a", 0, 0, 0], ["Te", "24g", 0.5011, 0.25, 0.25], ["Se", "4b", 0.5, 0.5, 0.5]], "relaxed_in": "r²SCAN+rVV10", "starting_structure": "an ordered model of a disordered alloy, made by putting other elements into a structure from the Materials Project or the Crystallography Open Database and relaxing it with the learned potential PET-OMat"}, "ground_state": {"method": "r²SCAN+rVV10", "program": "our DFT code", "energy_above_hull_meV_per_atom": 7, "magnetic_order": "none"}, "notes_on_the_results": {"notes": ["Aligned by the mean electrostatic potential, HSE06's valence-band top lies 0.22 eV below r²SCAN+rVV10's, and its conduction-band bottom 0.21 eV above r²SCAN+rVV10's, whose gap is 0.97 eV with the supercell's settings. These values leave out spin–orbit coupling, which narrows the ground state's gap by 0.25 eV. Unless it is said below, a deep level stays put while those edges move, so its depth changes by that edge's shift.", "With r²SCAN+rVV10, VASP also relaxed the states that are stable or nearly so in a larger supercell, of 128 atoms whose images lie 18.3 Å apart, and corrected them likewise. That changed their energies by +0.17 eV at +2, −0.03 eV at +1 and +0.10 eV at 0. The results include those changes, while the structures, the relaxation that follows a capture and any other state's energy are the first cell's. Counting from the valence-band top, the first cell alone gave (+1/0) at 0.15 eV. A still larger cell might move (+1/0) and the formation energy by up to as much again, either way.", "At a charge of 0, it has 1 Se at 2.57 Å and 2 Cd at 2.78 to 2.85 Å, and one Se atom has moved 1.6 Å away from it. At a charge of +1, with one unpaired electron and 58% of the atoms' spin on one Te and one Se, it has 1 Se at 2.52 Å and 2 Cd at 2.87 to 2.91 Å, and one Se atom has moved 1.7 Å away from it.", "At a charge of +2 it or the atoms near it can rearrange, but the best such structure that was found misses being stable by 0.22 eV where it comes nearest: it has 1 Se at 2.75 Å and 4 Cd at 2.87 to 3.09 Å, and one Se atom has moved 2.6 Å away from it.", "These energies put the crystal 7 meV per atom above its competing phases of other formulas, which is within the functional's error, so it is taken as level with them, which narrows the chemical potentials' range or fixes them.", "At a charge of +1 the defect can capture an electron from the conduction-band bottom, which frees 1.11 eV. The atoms then move, by 17.9 amu^½ Å in mass-weighted distance, and give 0.22 eV to phonons, so the emission peaks at 0.89 eV. Of that relaxation, 0.05 eV is the correction for the cell's size, mostly for the ions' polarisation beyond it. The motion and its forces are only those within the cell. By the forces that set off that motion, the phonons' mean energy is 14 meV, and so the Huang–Rhys factor is 15. That makes the band 0.13 eV wide at half its height in the cold, and 0.25 eV at 300 K. The two states' parabolas cross 0.91 eV up, which is the classical barrier to capture without light. Any error in HSE06's gap passes into these energies. Stiff modes rule the phonons' mean energy, and far softer ones the atoms' motion, so that Huang–Rhys factor can't be trusted. In our tests in GaN, this method's emission peaks were 0.15 to 0.9 eV too low.", "With the Fermi level at the valence-band top, the formation energy is 4.94 eV at a charge of −1 and 5.74 eV at −2. By these runs those charges are never stable, and in a larger cell the defect may not keep them.", "The remaining notes are on the crystal's structure and ground state.", "The ground state's band edges weren't searched for again with spin–orbit coupling, so its gap with that may be too wide."]}, "run_times": {"this_property": ["Our DFT code, r²SCAN single point, 2 runs (16 atoms): 13 s (16 k-points) and 24 s (4×4×4 k-mesh) on 4 vCPUs (AMD EPYC).", "Our DFT code, r²SCAN single point with band energies, 3 runs (16 atoms): from 15 s (16 k-points, bands at 2 k-points) to 37 s (16 k-points, bands at 22 k-points) on 4 vCPUs (AMD EPYC), summing to 67 s.", "Our DFT code, HSE06 single point with band energies (16 atoms, 3×3×3 k-mesh, bands at 1 k-point): 1.8 min on 16 vCPUs (AMD EPYC).", "Our DFT code, r²SCAN DFPT Γ-point phonons, permittivity and Born charges with their ground state (16 atoms, 4×4×4 k-mesh, 6×6×6 k-mesh for the density and further k-points of its own for the field's response): 3.1 min on 16 vCPUs (AMD EPYC).", "pydefect, finite-size charge corrections, 36 runs: 2 to 5 s each on 4 vCPUs, summing to 98 s.", "Its runs, timed or not, include those on the perfect crystal, and any on an element, but not those behind its hull of competing phases."]}}